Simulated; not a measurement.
{"formula": "SrEuTe2", "space_group": "R-3m", "property": "Bader charges", "method": {"name": "r²SCAN+rVV10, with Bader's analysis of the density", "program": "our DFT code", "known_error": "In our tests on over 100 crystals, our DFT code's and VASP's mean charges of an element differed by 0.01 e in the median, and by about 0.3 e at most, in perchlorates, where our DFT code's match a calculation with all the electrons."}, "notes": ["A Bader charge is not an oxidation state: in a salt it's usually smaller, and in an alloy it also counts how the atoms share the space.", "Our own script averages the atoms' charges, and gives any maximum of the density on a bond between two like atoms of a non-metal or metalloid to those atoms.", "Electrons between the atoms, as in an electride, count as an atom's unless the density has a maximum there.", "The values leave out spin–orbit coupling.", "The remaining notes are on the crystal's structure and ground state.", "r²SCAN can make the volume of a compound of divalent Eu 5% too small."], "caution": "The crystal's structure or ground state is in some doubt; see the notes after the results.", "structure": {"cell": {"a": 4.662, "c": 22.867}, "sites": [["Sr", "3a", 0, 0, 0], ["Eu", "3b", 0, 0, 0.5], ["Te", "6c", 0, 0, 0.2483]], "relaxed_in": "r²SCAN+rVV10", "starting_structure": "a calculated one from the Materials Project"}, "values": {"mean_charges_e": {"Sr": 1.47, "Eu": 1.41, "Te": -1.44}, "mean_basin_volumes_Å3": {"Sr": 20.5, "Eu": 22.2, "Te": 50.4}}, "ground_state": {"method": "r²SCAN+rVV10", "program": "our DFT code", "energy_above_hull_meV_per_atom": 6, "magnetic_order": "ferromagnetic", "kind_of_order_is_decided_in_this_method": false}, "notes_on_the_results": {"notes": ["The remaining notes are on the crystal's structure and ground state.", "The magnetic order is undecided, since the lowest states are too close to rank with confidence.", "r²SCAN puts europium's filled 4f states too high, which often closes a gap, and then makes its magnetic order unreliable. In that functional the crystal's electrons nearly fill whole bands, so the real one may well be a semiconductor.", "Spin–orbit coupling takes the ground state's density of states at the Fermi level from 0.10 to 1.10 per eV per atom. So large a change may come from a sharp peak, and is then unreliable.", "r²SCAN+rVV10 can choose the wrong magnetic order in a metal."]}, "run_times": {"this_property": ["Our DFT code, r²SCAN+rVV10 single point with Bader charges (4 atoms, 1,568 k-points, spin-polarised): 39 s on 16 vCPUs (Intel Xeon)."]}}